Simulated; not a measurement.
{"formula": "NiSnBr6", "space_group": "P-31c", "property": "electric field gradients and quadrupole couplings", "method": {"name": "r²SCAN+U+rVV10 (U = 2.4 eV on Ni)", "program": "our DFT code", "known_error": "In our tests on 74 crystals, none a known magnet or with a U, 83 quadrupole couplings lay typically 10% from the measured ones, but small ones can be far off, and in four salts with nearly degenerate d orbitals Fe's Mössbauer splittings were mostly 1.6 to 3 times too large."}, "notes": ["The gradients are for atoms at rest. Vzz is the tensor's principal value of largest size. A coupling is the size of eQVzz/h, for the isotope's tabulated quadrupole moment Q (Stone, IAEA, INDC(NDS)-0833, 2021).", "Spin–orbit coupling is left out, which can move the gradients at and beside Sn. In our tests it moved some heavy elements' by next to nothing, and Bi's in Bi₂Se₃ by over half.", "The gradient at Ni is less sure than the known error says. In our repeats of gradients over 0.3 × 10²¹ V/m² that passed our other checks, our DFT code's and VASP's sizes differed by over a quarter at 17 of 48 sites of Ni and 12 of 44 of Ir, against 4% of all others.", "The gradients are those of the magnetic state, whose order, uneven filling of the orbitals or slight distortion can give a site a gradient or an asymmetry that the structure's symmetry forbids. Where it makes a site's atoms differ, the largest is given. An NQR line leaves out the hyperfine field of that order, which would split it.", "The remaining notes are on the crystal's structure and ground state.", "In our tests on five chlorides and bromides, the gap in r²SCAN with a U was up to 1.5 eV too narrow.", "With spin–orbit coupling a gap in r²SCAN+U+rVV10 is usually too narrow, so it needn't be nearer the real one than the gap without.", "r²SCAN+U+rVV10 can choose the wrong magnetic order, or give one to a crystal that really has none."], "caution": "Some of these results are doubtful; see the notes after them.", "values": {"sites": {"Ni": {"Vzz_1e21_V_per_m2": 0.22, "asymmetry": 0.0, "isotope": "61Ni", "quadrupole_coupling_size_MHz": 0.853, "highest_NQR_line_MHz": 0.427}, "Sn": {"Vzz_1e21_V_per_m2": 0.6, "asymmetry": 0.0}, "Br": {"Vzz_1e21_V_per_m2": 31.5, "asymmetry": 0.96, "Vzz_axis": "towards a neighbouring Sn", "isotope": "79Br", "quadrupole_coupling_size_MHz": 235, "highest_NQR_line_MHz": 134}}}, "structure": {"cell": {"a": 6.502, "c": 12.394}, "sites": [["Ni", "2a", 0, 0, 0.25], ["Sn", "2c", "1/3", "2/3", 0.25], ["Br", "12i", 0.0118, 0.3261, 0.1296]], "relaxed_in": "r²SCAN+U+rVV10 (U = 2.4 eV on Ni)", "starting_structure": "a calculated one, made by putting other elements into a structure from the Materials Project or the Crystallography Open Database and relaxing it with the learned potential PET-OMat"}, "ground_state": {"method": "r²SCAN+U+rVV10", "program": "our DFT code", "energy_above_hull_meV_per_atom": 0, "magnetic_order": "antiferromagnetic"}, "notes_on_the_results": {"notes": ["By Löwdin's projections, Br's p orbital along the axis of Vzz holds 1.58 electrons, and the two across it 1.89 each on average. These counts move charge from anions to cations, so they compare only between sites with like neighbours, and to about 0.03 electron. In our tests such counts followed large changes of a gradient, but not always those of about 10%.", "Where the asymmetry is near 1, Vzz's sign and axis say little."]}, "run_times": {"this_property": ["Our DFT code, r²SCAN+U+rVV10 single point with electric field gradients (16 atoms, 108 k-points, spin-polarised): 62 s on 16 vCPUs (Intel Xeon).", "Our DFT code, r²SCAN+U+rVV10 single point (16 atoms, 108 k-points, spin-polarised): 29 s on 16 vCPUs (AMD EPYC).", "Together these used 24 vCPU-minutes."]}}